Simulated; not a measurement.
{"formula": "Tl2Mn2VSe4", "space_group": "C2/m", "property": "effective masses", "method": {"name": "r²SCAN without spin–orbit coupling or phonons, as the bare bands' conductivity masses, averaged over each edge's carriers at 300 K", "program": "The DFT code and BoltzTraP2 26.3.1", "known_error": "We have no test on magnets or on bands as narrow as its holes', whose masses depend strongly on the functional, and whose real carriers often hop as small polarons."}, "notes": ["A carrier's mass is the harmonic mean over directions.", "The distance to the next band is the least at one k-point, among the states within 0.1 eV of the edge.", "Spin–orbit coupling on its heavy atoms can change the masses markedly.", "The moments are held in their order, which a real crystal may have lost at 300 K. Another order, even of nearly the same energy, can halve or double a heavy mass.", "The remaining notes are on the crystal's structure and ground state.", "With spin–orbit coupling a gap in r²SCAN is usually too narrow, so it needn't be nearer the real one than the gap without.", "r²SCAN can choose the wrong magnetic order, or give one to a crystal that really has none."], "caution": "The crystal's structure or ground state is in some doubt; see the notes after the results.", "structure": {"cell": {"a": 14.696, "b": 4.008, "c": 7.805, "beta": 107.26}, "sites": [["Tl", "4i", 0.1251, 0, 0.5447], ["Mn", "4i", 0.3289, 0, 0.0295], ["V", "2a", 0, 0, 0], ["Se", "4i", 0.1949, 0, 0.174], ["Se", "4i", 0.4914, 0, 0.2284]], "relaxed_in": "r²SCAN", "starting_structure": "a calculated one from the Alexandria database"}, "values": {"electron_mass_mₑ": 0.84, "electron_masses_by_direction_mₑ": {"at 16° from [101]": 0.74, "along b": 0.77, "at 20° from [10−1]": 1.1}, "electron_density_of_states_mass_mₑ": 1.5, "effective_density_of_conduction_states_at_300_K_per_cm3": 4.7e+19, "distance_to_the_next_conduction_band_of_its_spin_eV": 0.07, "hole_mass_mₑ": 4.7, "hole_masses_by_direction_mₑ": {"along b": 2.0, "at 8° from the normal to the ab plane": 9.9, "at 8° from a": 26}, "hole_density_of_states_mass_mₑ": 5.6, "effective_density_of_valence_states_at_300_K_per_cm3": 3.4e+20, "distance_to_the_next_valence_band_of_its_spin_eV": 0.07}, "ground_state": {"method": "r²SCAN", "program": "dft", "energy_above_hull_meV_per_atom": 16, "magnetic_order": "antiferromagnetic"}, "notes_on_the_results": {"notes": ["The magnetic cell is twice as large as the crystal's primitive cell. That folds the bands, so the next band can be the same one, brought from another wavevector.", "The remaining notes are on the crystal's structure and ground state.", "The ground state's band edges weren't searched for again with spin–orbit coupling, so its gap with that may be too wide.", "Without a U, the gap in r²SCAN of a compound with moments on an open d shell can be several times too narrow."]}, "run_times": {"this_property": ["r²SCAN single point with band energies, 7 runs (18 atoms, 100 k-points, spin-polarised): from 15 s (bands at 14 k-points) to 3.5 min (bands at 320 k-points) on 16 vCPUs, summing to 11 min.", "BoltzTraP2, band interpolation and Boltzmann transport (18 atoms, 18 bands, 529 irreducible k-points): 22 s on 4 vCPUs (AMD EPYC).", "Together these used 2.9 vCPU-hours."]}}